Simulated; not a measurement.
{"formula": "WNi5Pt6", "space_group": "Immm", "property": "orbital make-up of the electronic states", "method": {"name": "r²SCAN, with Löwdin's projections of the states", "program": "our DFT code", "known_error": "In our tests on 61 crystals, our DFT code and VASP agreed within 0.05 eV on a centre and 1 point on a share nine times in ten, but another choice of orbitals often changes a share by 10 to 60% of itself, and typically moves a centre by 0.1 eV, or by 0.3 for an early metal's d and 0.7 for a metal's p."}, "notes": ["Our DFT code projects the states on free atoms' orbitals, made orthogonal by Löwdin's method, and our own script averages over energy, so counts and shares are approximate.", "A shell's centre is the mean energy of the middle 80% of its filled states, over all its element's atoms, and its marks are the means around their 10% and 90% points. Its count includes its share of the bonds, so a formally empty shell has one too.", "Energies are from the Fermi level, and states are counted down to −12 eV, or −17 for W 5d. A shell may have gaps between its marks, so its centre is a mean and needn't be a level. Weight in a distant band can pull a mark far out, and the centre too.", "Densities of states are of both spins, and are converged to about 5%, except beside narrow peaks and in dips. Those at the Fermi level are averaged over about 0.1 eV, so beside a steep edge they take in its tail.", "The rest of the states lies in shells that aren't named, such as most elements' outer s, or in no orbital, as between the atoms. Most metals' empty p shells aren't projected on, so their neighbours' counts and shares take in part of that weight.", "These states are calculated without spin–orbit coupling, which would split Pt 5d and W 5d.", "The remaining notes are on the crystal's structure and ground state.", "r²SCAN can give a metal moments that are too large, or that the real one lacks, and can choose the wrong order."], "structure": {"cell": {"a": 3.829, "b": 7.291, "c": 11.562}, "sites": [["W", "2a", 0, 0, 0], ["Ni", "2d", 0.5, 0, 0.5], ["Ni", "4i", 0, 0, 0.3319], ["Ni", "4j", 0.5, 0, 0.1584], ["Pt", "4h", 0, 0.2442, 0.5], ["Pt", "8l", 0, 0.2521, 0.1681]], "relaxed_in": "r²SCAN", "starting_structure": "a calculated one from the Alexandria database"}, "values": {"filled_shells": {"W 5d": {"electrons_per_atom": 4.8, "centre_eV": -4.01, "lower_mark_eV": -6.7, "upper_mark_eV": -1.0}, "Ni 3d": {"electrons_per_atom": 8.8, "centre_eV": -1.92, "lower_mark_eV": -4.3, "upper_mark_eV": -0.6}, "Pt 5d": {"electrons_per_atom": 8.9, "centre_eV": -4.02, "lower_mark_eV": -6.3, "upper_mark_eV": -1.2}}, "states_at_the_fermi_level_per_eV_per_atom": 0.68, "mean_states_per_eV_per_atom_in_ranges_from_the_fermi_level": {"−1.5 to 0 eV": 1.45, "−0.3 to 0 eV": 0.73, "0 to 0.3 eV": 0.75, "0 to 1.5 eV": 0.68}, "shares_at_the_fermi_level_percent": {"Ni 3d": 53, "Pt 5d": 32, "W 5d": 4, "the rest": 10}, "states_at_the_fermi_level_per_eV_per_atom_of_its_element": {"W 5d": 0.37, "Ni 3d": 0.87, "Pt 5d": 0.44}}, "ground_state": {"method": "r²SCAN", "program": "our DFT code", "energy_above_hull_meV_per_atom": 0, "magnetic_order": "ferrimagnetic"}, "notes_on_the_results": {"notes": ["Within 1.5 eV of the Fermi level the density of states, per eV and atom and averaged over about 0.1 eV, is highest (1.78) at −0.65 eV. Within 1.5 eV of the Fermi level it is lowest (0.46) at the upper end of that range."]}, "run_times": {"this_property": ["Our DFT code, r²SCAN single point with density of states (12 atoms, 11×11×11 k-mesh, 19×19×19 k-mesh for the density of states, spin-polarised): 12 min on 16 vCPUs (AMD EPYC)."]}}